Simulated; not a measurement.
{"formula": "RbBiCuBr6", "space_group": "P1", "property": "magnetic ground state among collinear orders", "method": {"name": "r²SCAN+rVV10", "program": "dft", "known_error": "On insulators without a U in our tests, it told rightly whether a magnet has a net moment or is an antiferromagnet in 124 of 135, missed measured ordered moments by 0.4 μB on average, and gave an order to 9 of 22 that really have none. Its competing phases and elements may have used any of our builds. Put on one zero, their energies agreed within 0.13 meV per atom in nine of ten, but about one magnetic run in fifty ended in another state."}, "notes": ["The moments are spins alone, and a site's is that within a sphere whose radius is about 0.4 of its atom's shortest bond.", "A label such as Br2 counts that element's sites, in the structure's order.", "The values with spin–orbit coupling rest on a further run, with no atom moved and the spins started along c. All the others leave it out.", "r²SCAN binds monovalent Cu in halides too weakly against divalent Cu and the metal, by 0.3 to 0.5 eV for each Cu atom in our tests against measurement. So it makes the real CuCl, CuBr and CuI unstable, and halides with less Cu too stable.", "Without a U, the gap in r²SCAN+rVV10 of a compound with moments on an open d shell can be several times too narrow."], "caution": "Some of these results are doubtful; see the notes after them.", "values": {"magnetic_order": "antiferromagnetic", "kind_of_order_is_decided_in_this_method": false, "net_moment_μB_per_formula_unit": 0.0, "site_moments_μB": {"Cu": [0.51, -0.51], "Br2": [0.08, -0.08], "Br4": [0.1, -0.1], "Br5": [0.07, -0.07], "Br6": [0.07, -0.07]}, "with_spin_orbit": {"sizes_of_spin_moments_μB": {"Cu": 0.51}}, "without_it_on_the_same_k_points": {"sizes_of_spin_moments_μB": {"Cu": 0.51}}, "list_of_orders": [{"order": "the ground state's order (spins opposed in all of the Cu–Cu pairs at 6.86 Å, none at 6.91 Å and none at 7.24 Å)", "energy_meV_per_magnetic_atom": -1.0}, {"order": "spins opposed in all of the Cu–Cu pairs at 6.86 Å, all at 6.91 Å and none at 7.24 Å", "energy_meV_per_magnetic_atom": -0.8}, {"order": "spins opposed in all of the Cu–Cu pairs at 6.86 Å, all at 6.91 Å and all at 7.24 Å", "energy_meV_per_magnetic_atom": -0.8}, {"order": "spins opposed in all of the Cu–Cu pairs at 6.86 Å, none at 6.91 Å and all at 7.24 Å", "energy_meV_per_magnetic_atom": -0.7}, {"order": "parallel spins", "energy_meV_per_magnetic_atom": 0}]}, "structure": {"cell": {"a": 6.86, "b": 6.906, "c": 7.244, "alpha": 93.34, "beta": 96.24, "gamma": 112.51}, "sites": [["Rb", "1a", 0, 0, 0], ["Bi", "1a", 0.3779, 0.6582, 0.5079], ["Cu", "1a", 0.7466, 0.3294, 0.4622], ["Br", "1a", 0.0157, 0.5881, 0.2425], ["Br", "1a", 0.0585, 0.3202, 0.6585], ["Br", "1a", 0.4259, 0.9672, 0.7859], ["Br", "1a", 0.454, 0.3509, 0.2542], ["Br", "1a", 0.6642, -0.0266, 0.3121], ["Br", "1a", 0.7037, 0.5552, 0.7152]], "relaxed_in": "r²SCAN+rVV10", "starting_structure": "a calculated one from the Alexandria database"}, "ground_state": {"method": "r²SCAN+rVV10", "program": "dft", "energy_above_hull_meV_per_atom": 57}, "notes_on_the_results": {"notes": ["By their coarse meshes of k-points, the list's energies can be several meV off.", "The magnetic order is undecided, since the lowest states are too close to rank with confidence. One of them has a net moment of 1.0 μB per formula unit, and the values are for another. Spins are opposed in all of the Cu–Cu pairs at 6.86 Å and in none at 6.91 Å. The spins form alternating (100) layers, 6.3 Å apart. With its spins parallel, the net moment is 1.00 μB per formula unit, which counts the spin outside the spheres too.", "This is the lowest state found from nine collinear starts. The list's distances and energies, per Cu, are from rougher runs with fewer k-points, on the structure relaxed from parallel spins. With the full k-points, and relaxed only where that promised a gain, this state lies 1.0 meV per Cu below parallel spins. Relaxing this order promised next to no gain, so its structure is the one to which the parallel start relaxed. The gap depends on the order: in r²SCAN+rVV10 and on the same k-points, another state, with a net moment of 1.0 μB per formula unit, has a gap that is 0.12 eV narrower. The list leaves out further states, from −0.3 up."]}}